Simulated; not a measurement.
{"formula": "FePdTeO6", "space_group": "C2", "property": "refractive index and optical absorption", "method": {"name": "r²SCAN+U by independent particles, moved to HSE06's gap, without excitons, local fields, phonons or spin–orbit coupling", "program": "dft", "known_error": "We have no test on magnets, and in our tests on 54 other crystals with direct gaps over 1.2 eV, it missed the refractive index measured below the gap by 3% on average."}, "notes": ["In a magnet one shift for all transitions is crude, and those within an ion's own shell, which colour many such crystals, are missing. If p, d or f levels of Te form a band edge, spin–orbit coupling mixes them, which can brighten a weak or forbidden transition, though not one that parity forbids.", "The onsets share the error of HSE06's gap. In our tests on 44 magnetic insulators of 3d metals, HSE06 missed the measured gap, mostly an edge of absorption, by 0.7 eV on average, and was usually too wide.", "The remaining notes are on the crystal's structure and ground state.", "The crystal's structure is within 0.1 Å of space group P312.", "In our tests on oxides, the gap in r²SCAN with a U missed measured ones by 0.5 eV on average, and was about as often too wide as too narrow.", "r²SCAN+U can choose the wrong magnetic order, or give one to a crystal that really has none.", "With a U, an order of the d orbitals can distort a crystal far more than it really does."], "caution": "Some of these results are doubtful; see the notes after them.", "values": {"refractive_index_at_long_wavelengths": 2.6, "electronic_permittivity": 6.78, "refractive_index_at_589_nm": 2.34, "refractive_index_at_589_nm_by_polarisation": {"at 22° from c": 2.05, "along b": 2.4, "at 22° from a": 2.58}, "birefringence_at_long_wavelengths": 0.326, "birefringence_at_589_nm": 0.529, "abbe_number": null, "onset_of_direct_absorption_at_1_per_μm_eV": 1.43, "onset_above_band_gap_eV": 0.07, "onset_of_direct_absorption_at_10_per_μm_eV": 1.65, "direct_absorption_at_589_nm_per_μm": 6.3, "efficiency_of_an_ideal_solar_cell_0.5_μm_thick_by_direct_absorption_percent": 27.4}, "structure": {"cell": {"a": 5.106, "b": 8.809, "c": 4.541, "beta": 90.26}, "sites": [["Fe", "2a", 0, 0, 0], ["Pd", "2b", 0, 0.6677, 0.5], ["Te", "2b", 0, 0.3338, 0.5], ["O", "4c", 0.1503, 0.4964, 0.734], ["O", "4c", 0.1703, 0.1779, 0.7333], ["O", "4c", 0.1839, 0.828, 0.7347]], "relaxed_in": "r²SCAN+U (U = 2.5 eV on Fe)", "starting_structure": "a calculated one, made by putting other elements into a structure from the Materials Project or the Crystallography Open Database and relaxing it with the learned potential PET-OMat"}, "ground_state": {"method": "r²SCAN+U", "program": "dft", "energy_above_hull_meV_per_atom": 66, "magnetic_order": "antiferromagnetic"}, "notes_on_the_results": {"notes": ["Every transition is moved up by 0.44 eV, which makes the least direct gap 1.36 eV, as in HSE06. That is also its band gap, to within 0.02 eV.", "The transition across r²SCAN+U's least direct gap is forbidden or nearly so: its Kane energy 2|p|²/m is under 0.01 eV. No transition at that point up to 3.0 eV higher has a mean Kane energy of 1 eV.", "The polarisations' onsets lie close together: their spread, from where one reaches 1 per μm to where all do, is 0.06 eV.", "Up to 8 eV, the mean ε₂, smoothed by 0.1 eV, has peaks of 4.0 at 1.8 eV, 5.5 at 3.1 eV and 8.2 at 5.3 eV.", "Light of 589 nm lies above the direct gap, so the index there is the real part of a complex one, which we haven't tested and which can change fast with the wavelength. The mean index rises by 0.6564 from 656 to 486 nm, for an Abbe number of 2.0, which doesn't count, since the crystal absorbs at or near those wavelengths.", "Sunlight (AM1.5G) offers 34.5 mA/cm² above the band gap of 1.35 eV, of which a film 500 nm thick on a mirror, with no reflection at its front, absorbs 28.3. With only the radiative loss of a perfect absorber with that gap, a film's efficiency would be 27.4%.", "The remaining notes are on the crystal's structure and ground state.", "The crystal's relaxation began in space group P312 with 9 atoms in the primitive cell, and didn't keep that symmetry."]}, "run_times": {"this_property": ["HSE06 single point with band energies, 2 runs (36 atoms, 18 k-points, bands at 7 k-points, spin-polarised): 2.8 to 12 min each on 16 vCPUs.", "PBEsol+U single point, 2 runs (36 atoms, 9 k-points, spin-polarised): 55 to 61 s each on 4 vCPUs (Intel Xeon).", "PBEsol+U search for the lowest filling of the orbitals (36 atoms, 9 k-points, spin-polarised, light settings): 14 min on 4 vCPUs (Intel Xeon).", "r²SCAN+U single point with independent-particle optics (36 atoms, 128 k-points, 307 bands, k·p interpolation between the k-points, spin-polarised): 3.9 min on 16 vCPUs (AMD EPYC).", "r²SCAN+U single point with independent-particle optics (36 atoms, 128 k-points, 1 k-point for the optics, 85 empty bands, spin-polarised): 11 min on 16 vCPUs (Intel Xeon).", "Together these used 8.9 vCPU-hours."]}}